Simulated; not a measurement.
{"material": "amorphous SiO₂/largely crystalline HfO₂ with an oxide layer of Be, at 10.9×10¹⁴ cations/cm²", "family": "thinner and thicker dipole layers between amorphous silica and largely crystalline hafnia", "design": {"dopant": "Be", "codopant": null, "share": 50, "cations": 12}, "added_cations_1e14_per_cm2": {"Be": 10.88}, "method": "Learned potentials made this structure. NEP89 quenched the two films, and PET-MAD relaxed them, and then, with every mass set to 25 u, melted the middle of the stack at 5000 K, held it at 3200 K for 4.5 ps, cooled it to 1400 K in 9 ps and then to 100 K, and relaxed it. r²SCAN at 500 eV (PAW, Γ point, dipole correction) then relaxed it for up to 12 steps, towards 0.12 eV/Å. Atoms tagged 0 stayed where the potentials put them, and those tagged 2 moved as one body. The undoped stacks' and crystalline oxides' values were calculated beforehand in the DFT code, with the same PAW files. A threshold shift is the vacuum step of a blank, which is the same stack with a layer of HfO₂, less this stack's. The blank's layer has as many cations as this one. What HSE06 adds to the blank is taken from a blank with eight. No cell was tested for whether bonds still join the silica to the hafnia.", "check_against_measurements": "At this dose the method failed its check. With La, Al and Y, mean shifts from the blank were 0.37 V off, where predicting no shift gives 0.29, though the three came out in the measured order. From the stack with no layer, which wasn't the check's zero, they were 0.20 V off. The measured values were interpolated or scaled from other doses, and the other elements and quantities are unchecked at this one. No measured shift was compared for Be.", "limits": "There is no silicon channel, gate metal or fixed charge, and the layer was put at the interface by hand. The potentials have no explicit long-range electrostatics. PET-MAD's energies favour large dipoles more than r²SCAN's do, so it probably exaggerates differences between layers. The slab's free faces can set its gap. The melt's height is fixed by an assumed volume for each oxide, which the added thickness mostly repeats.", "note": "This is one small glass. Its step scatters from glass to glass by 0.6 to 1.2 V, depending on the layer, so only the mean of many is a prediction. A state's shares are as the DFT code divides it among the atoms, and another division would give other shares.", "zero_of_the_shifts": "The blank only adds HfO₂ to HfO₂, which should shift nothing, yet its vacuum step lies 0.41 ± 0.05 V from that of the stack with no layer, for an unknown cause. So the zero of these shifts is unsure by about that much, and those from the blank were mostly more negative than the measured ones. This layer's mean shift is negative from the blank and positive from the stack with no layer, so the calculation doesn't show which way it moves a threshold.", "threshold_shift_of_all_cells_V": {"mean": -0.054, "standard_error": 0.084, "cells": 128, "mean_from_the_stack_with_no_layer": 0.356}, "r2SCAN": {"vacuum_step_hafnia_less_silica_eV": -2.203, "slab_gap_eV": 3.642, "highest_filled_state_shares": {"Si": 0.01, "O": 0.93, "Hf": 0.04, "Be": 0.02}, "lowest_empty_state_shares": {"Si": 0.0, "O": 0.4, "Hf": 0.6, "Be": 0.0}, "threshold_shift_V": 0.478, "largest_force_left_eV_per_angstrom": 0.06, "dopants": {"Be": {"effective_coordination_number": 3.14, "oxygen_bond_angstrom": 1.57, "share_of_its_oxygens_on_Si": 0.59, "share_of_its_oxygens_on_Hf": 0.66}}, "Si_O_Si_bridges": 37, "oxygens_on_one_Si": 22, "O_O_bonds": 0}, "structure_from_the_learned_potentials": {"cell_angstrom": [10.5, 10.5, 28.0], "elements": "Si Si O O O O Si Si O Si Si Si O O Si O O O O O Si Si Si O Si Si O O Si Si O Si O O O O O Si Si O O O O O O O O O O O Si O Si O O O Si O O O Si O O O O O O O O Si Si O O O O O O O O Hf Hf O Hf Hf O O Hf O O Hf Hf O O O Hf O O O O O O O Hf O O Hf Hf Hf Hf O O Hf Hf O O O Hf Hf O O O O O O Hf O O Hf Hf O O O O Hf O O Hf O O O Hf O Hf O O Be O O Be Be O O Be O O Be Be Be Be Be O O Be O O Be Be O", "tags": "010100010111011111010101011000001110111100011011101101011010000110011010122222112222222112211212121211111112222112212221112122121212211111221111111111111111111111111111", "positions_angstrom": [[0.085, 1.847, 6.223], [1.107, 8.235, 9.253], [5.733, 1.923, 8.886], [3.684, 9.38, 15.264], [9.48, 2.924, 5.592], [9.494, 8.159, 6.163], [8.336, 3.964, 6.219], [2.227, 8.811, 11.709], [6.788, 7.422, 5.934], [3.797, 10.28, 13.892], [6.917, 1.921, 9.983], [0.01, 0.078, 12.332], [6.843, 3.628, 5.644], [10.257, 5.965, 15.684], [4.273, 6.909, 11.173], [2.789, 1.046, 14.058], [4.536, 5.322, 10.971], [9.298, 9.075, 15.237], [8.656, 5.58, 6.115], [5.622, 5.092, 13.851], [0.212, 9.227, 6.514], [1.458, 4.437, 13.06], [4.4, 2.756, 8.491], [8.658, 2.388, 12.551], [8.275, 7.118, 6.595], [8.65, 7.35, 9.751], [2.712, 7.282, 11.536], [4.267, 8.167, 5.152], [3.259, 9.254, 5.902], [3.869, 7.798, 8.27], [1.657, 8.867, 5.791], [5.261, 3.991, 5.905], [7.57, 1.422, 17.011], [8.137, 6.008, 10.477], [0.81, 9.182, 12.408], [4.216, 2.88, 5.28], [3.393, 9.564, 12.509], [0.277, 8.89, 15.913], [9.973, 2.82, 11.648], [3.654, 3.195, 9.824], [1.594, 2.156, 5.674], [10.28, 0.24, 6.027], [2.362, 7.375, 8.698], [4.635, 7.712, 9.76], [0.582, 9.704, 19.226], [8.092, 7.309, 8.215], [8.317, 1.544, 9.203], [1.858, 9.322, 10.22], [6.945, 3.412, 10.588], [3.715, 9.208, 7.473], [5.741, 3.879, 14.867], [7.947, 8.648, 10.319], [5.203, 6.975, 5.831], [4.223, 2.988, 12.484], [8.313, 3.641, 7.8], [8.949, 10.279, 12.045], [5.404, 6.724, 14.051], [0.012, 2.103, 7.825], [10.325, 7.406, 9.821], [4.516, 6.73, 7.271], [3.172, 1.799, 5.951], [5.078, 5.465, 5.206], [3.427, 1.845, 7.562], [2.22, 4.345, 11.64], [9.813, 3.387, 10.116], [3.462, 0.288, 5.395], [4.916, 3.97, 7.518], [0.413, 1.445, 11.541], [6.934, 0.752, 11.159], [9.313, 2.744, 8.693], [3.73, 3.918, 11.279], [0.502, 9.185, 8.133], [2.336, 1.836, 16.855], [4.341, 4.436, 21.035], [1.864, 2.68, 22.793], [4.673, 6.185, 22.847], [9.923, 2.678, 22.848], [1.864, 6.183, 22.794], [2.962, 4.549, 17.174], [9.504, 6.113, 17.431], [3.23, 9.682, 21.32], [7.113, 9.684, 22.792], [5.818, 7.931, 22.422], [0.567, 4.428, 22.423], [4.341, 0.933, 21.036], [1.813, 7.933, 20.834], [0.566, 7.929, 22.421], [5.756, 5.362, 18.622], [5.281, 0.339, 13.798], [0.569, 0.928, 22.423], [8.481, 9.681, 21.32], [1.575, 5.857, 13.702], [9.727, 2.459, 15.403], [9.593, 0.93, 21.035], [1.124, 1.636, 15.196], [7.063, 7.929, 20.834], [5.455, 2.836, 18.908], [1.864, 9.681, 22.793], [3.082, 9.798, 18.861], [7.115, 6.184, 22.794], [4.974, 0.987, 17.102], [5.842, 9.796, 18.902], [4.061, 2.828, 17.289], [4.53, 2.769, 15.099], [1.983, 3.27, 14.125], [1.588, 8.006, 18.716], [1.697, 4.6, 18.773], [3.23, 6.185, 21.32], [5.816, 0.931, 22.422], [4.672, 9.682, 22.847], [7.111, 2.681, 22.792], [4.573, 9.415, 17.32], [6.327, 0.873, 15.376], [9.924, 6.179, 22.845], [1.813, 4.432, 20.837], [8.001, 7.484, 16.958], [8.48, 2.679, 21.321], [8.48, 6.18, 21.32], [4.67, 2.685, 22.848], [8.386, 9.798, 19.128], [10.274, 1.268, 18.221], [8.339, 6.468, 19.259], [9.591, 4.427, 21.036], [0.984, 10.318, 16.288], [3.23, 2.684, 21.32], [7.063, 0.931, 20.836], [8.181, 2.524, 19.253], [5.815, 4.433, 22.424], [9.077, 2.779, 17.402], [7.061, 4.433, 20.837], [3.098, 6.227, 19.156], [1.813, 0.934, 20.835], [9.592, 7.93, 21.033], [7.227, 8.081, 18.702], [0.563, 6.27, 18.884], [0.094, 4.031, 17.834], [6.646, 1.151, 18.778], [2.764, 2.679, 19.141], [4.342, 7.934, 21.033], [9.923, 9.679, 22.847], [1.701, 0.852, 18.622], [2.966, 7.845, 17.134], [4.247, 6.161, 17.332], [6.436, 9.532, 16.132], [5.076, 7.293, 12.55], [9.144, 10.322, 14.425], [7.944, 0.736, 14.151], [5.467, 7.678, 17.733], [7.44, 4.766, 10.535], [9.771, 10.396, 18.82], [6.711, 7.389, 14.624], [10.49, 0.482, 13.914], [7.372, 8.227, 15.708], [0.079, 8.088, 17.317], [4.146, 6.791, 15.194], [2.947, 7.958, 15.45], [3.454, 2.545, 13.763], [8.519, 2.409, 14.246], [7.912, 0.994, 12.47], [5.906, 4.218, 19.632], [5.548, 4.499, 16.419], [1.365, 7.997, 15.049], [0.797, 6.517, 14.767], [7.057, 2.964, 14.749], [8.094, 4.554, 17.202], [6.663, 4.851, 17.469], [7.875, 9.94, 10.946], [10.462, 3.994, 12.622]]}, "structure_after_r2SCAN": {"cell_angstrom": [10.5, 10.5, 28.0], "elements": "Si Si O O O O Si Si O Si Si Si O O Si O O O O O Si Si Si O Si Si O O Si Si O Si O O O O O Si Si O O O O O O O O O O O Si O Si O O O Si O O O Si O O O O O O O O Si Si O O O O O O O O Hf Hf O Hf Hf O O Hf O O Hf Hf O O O Hf O O O O O O O Hf O O Hf Hf Hf Hf O O Hf Hf O O O Hf Hf O O O O O O Hf O O Hf Hf O O O O Hf O O Hf O O O Hf O Hf O O Be O O Be Be O O Be O O Be Be Be Be Be O O Be O O Be Be O", "tags": "010100010111011111010101011000001110111100011011101101011010000110011010122222112222222112211212121211111112222112212221112122121212211111221111111111111111111111111111", "positions_angstrom": [[0.085, 1.847, 6.223], [1.123, 8.261, 9.258], [5.733, 1.923, 8.886], [3.726, 9.868, 15.186], [9.48, 2.924, 5.592], [9.494, 8.159, 6.163], [8.336, 3.964, 6.219], [2.299, 9.063, 11.675], [6.788, 7.422, 5.934], [3.83, 10.716, 13.783], [6.904, 2.008, 9.991], [0.073, 0.348, 12.299], [6.843, 3.628, 5.644], [10.296, 6.486, 15.641], [4.364, 7.153, 11.146], [2.812, 1.474, 13.958], [4.634, 5.568, 10.937], [9.35, 9.516, 15.156], [8.656, 5.58, 6.115], [5.65, 5.556, 13.782], [0.212, 9.227, 6.514], [1.478, 4.819, 12.941], [4.4, 2.756, 8.491], [8.705, 2.663, 12.447], [8.275, 7.118, 6.595], [8.664, 7.441, 9.75], [2.831, 7.541, 11.592], [4.267, 8.167, 5.152], [3.259, 9.254, 5.902], [3.869, 7.798, 8.27], [1.657, 8.867, 5.791], [5.261, 3.991, 5.905], [7.593, 1.982, 16.913], [8.101, 6.141, 10.523], [0.893, 9.474, 12.384], [4.216, 2.88, 5.28], [3.431, 9.928, 12.434], [0.329, 9.364, 15.82], [10.029, 3.055, 11.555], [3.706, 3.347, 9.808], [1.594, 2.156, 5.674], [10.28, 0.24, 6.027], [2.362, 7.375, 8.698], [4.678, 7.882, 9.708], [0.598, 10.28, 19.144], [8.092, 7.309, 8.215], [8.331, 1.584, 9.277], [1.884, 9.405, 10.159], [6.905, 3.523, 10.525], [3.715, 9.208, 7.473], [5.792, 4.342, 14.783], [8.063, 8.809, 10.297], [5.203, 6.975, 5.831], [4.286, 3.315, 12.447], [8.313, 3.641, 7.8], [8.997, 10.508, 12.097], [5.447, 7.184, 13.981], [0.012, 2.103, 7.825], [10.344, 7.44, 9.846], [4.516, 6.73, 7.271], [3.172, 1.799, 5.951], [5.078, 5.465, 5.206], [3.427, 1.845, 7.562], [2.297, 4.686, 11.556], [9.833, 3.542, 10.019], [3.462, 0.288, 5.395], [4.916, 3.97, 7.518], [0.46, 1.676, 11.445], [6.948, 0.884, 11.209], [9.313, 2.744, 8.693], [3.791, 4.179, 11.203], [0.502, 9.185, 8.133], [2.376, 2.35, 16.769], [4.356, 5.057, 20.949], [1.88, 3.302, 22.706], [4.689, 6.807, 22.76], [9.939, 3.3, 22.761], [1.88, 6.804, 22.707], [3.018, 5.103, 17.105], [9.532, 6.664, 17.373], [3.246, 10.304, 21.233], [7.129, 10.305, 22.705], [5.834, 8.553, 22.335], [0.582, 5.049, 22.336], [4.356, 1.555, 20.949], [1.828, 8.554, 20.748], [0.581, 8.55, 22.335], [5.812, 5.93, 18.503], [5.31, 0.793, 13.72], [0.585, 1.55, 22.336], [8.497, 10.303, 21.233], [1.443, 6.264, 13.534], [9.77, 2.917, 15.289], [9.609, 1.551, 20.948], [1.165, 2.087, 15.102], [7.079, 8.55, 20.748], [5.494, 3.418, 18.841], [1.88, 10.302, 22.706], [3.1, 10.372, 18.804], [7.13, 6.805, 22.708], [5.015, 1.532, 17.053], [5.863, 10.372, 18.842], [4.086, 3.367, 17.226], [4.594, 3.217, 15.04], [2.055, 3.728, 14.063], [1.612, 8.577, 18.634], [1.73, 5.178, 18.684], [3.245, 6.806, 21.234], [5.831, 1.553, 22.336], [4.688, 10.303, 22.76], [7.126, 3.302, 22.705], [4.581, 9.976, 17.264], [6.332, 1.394, 15.289], [9.939, 6.801, 22.758], [1.829, 5.053, 20.75], [8.017, 8.031, 16.894], [8.496, 3.3, 21.234], [8.496, 6.801, 21.233], [4.686, 3.306, 22.761], [8.408, 10.419, 19.027], [10.307, 1.828, 18.102], [8.361, 7.073, 19.188], [9.606, 5.049, 20.949], [1.04, 10.79, 16.205], [3.246, 3.305, 21.233], [7.078, 1.552, 20.749], [8.218, 3.123, 19.15], [5.831, 5.054, 22.337], [9.108, 3.333, 17.28], [7.076, 5.054, 20.75], [3.13, 6.819, 19.071], [1.829, 1.555, 20.748], [9.607, 8.552, 20.946], [7.25, 8.684, 18.608], [0.596, 6.835, 18.826], [0.121, 4.579, 17.782], [6.687, 1.721, 18.687], [2.786, 3.264, 19.056], [4.357, 8.555, 20.947], [9.939, 10.3, 22.76], [1.718, 1.426, 18.547], [2.994, 8.393, 17.051], [4.287, 6.719, 17.242], [6.464, 10.063, 16.089], [5.205, 7.673, 12.445], [9.182, 10.741, 14.335], [7.977, 1.154, 14.121], [5.48, 8.248, 17.672], [7.397, 4.891, 10.514], [9.805, 10.961, 18.691], [6.719, 7.884, 14.586], [10.552, 0.876, 13.846], [7.358, 8.748, 15.654], [0.113, 8.622, 17.251], [4.165, 7.282, 15.098], [2.981, 8.465, 15.38], [3.491, 2.962, 13.711], [8.561, 2.808, 14.137], [7.95, 1.262, 12.436], [5.995, 4.798, 19.512], [5.594, 4.992, 16.32], [1.411, 8.444, 14.966], [0.792, 6.979, 14.647], [7.111, 3.435, 14.628], [8.126, 5.108, 17.094], [6.697, 5.402, 17.348], [7.938, 10.077, 10.987], [10.531, 4.24, 12.498]]}, "run_times": ["melt and quench of 2 cells with the learned potential PET-MAD, 64 runs (168 atoms): 2,757 to 4,748 s each on 4 vCPUs (AMD EPYC, Intel Xeon).", "r²SCAN relaxation, 128 runs (168 atoms): 110 to 756 s each on 16 vCPUs (AMD EPYC, Intel Xeon).", "HSE06 single point, 4 runs (168 atoms): 396 to 638 s each on 16 vCPUs (AMD EPYC, Intel Xeon)."]}